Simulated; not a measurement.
{"formula": "CaNb2O3(PO4)2", "space_group": "C2/c", "property": "orbital make-up of the electronic states", "method": {"name": "r²SCAN, with Löwdin's projections of the states", "program": "our DFT code", "known_error": "In our tests on 61 crystals, our DFT code and VASP agreed within 0.05 eV on a centre and 1 point on a share nine times in ten, but another choice of orbitals often changes a share by 10 to 60% of itself, and typically moves a centre by 0.1 eV, or by 0.3 for an early metal's d and 0.7 for a metal's p."}, "notes": ["Our DFT code projects the states on free atoms' orbitals, made orthogonal by Löwdin's method, and our own script averages over energy, so counts and shares are approximate.", "A shell's centre is the mean energy of the middle 80% of its filled states, over all its element's atoms, and its marks are the means around their 10% and 90% points. Its count includes its share of the bonds, so a formally empty shell has one too.", "What a shell has below the lowest energy that is counted, as in the 2s bands of N, O and F, is left out, so its count can be short.", "Energies are from the valence-band top, and states are counted down to −12 eV. A shell may have gaps between its marks, so its centre is a mean and needn't be a level. Weight in a distant band can pull a mark far out, and the centre too.", "The shares of the highest filled and the lowest empty state are means over any states that are degenerate with them. Those within 0.3 eV can differ, since a flatter band nearby can outweigh that state.", "The rest of the states lies in shells that aren't named, such as most elements' outer s, or in no orbital, as between the atoms. Most metals' empty p shells aren't projected on, so their neighbours' counts and shares take in part of that weight.", "The empty d shell of Ca is projected on for the shares, and not for the counts.", "The d shell of Ca is wide enough to take in part of the neighbours' states, so its weight in the filled states can be too high.", "The remaining notes are on the crystal's structure and ground state.", "In a wide-gap oxide of Ti, V, Nb, Ta, Mo or W, the gap in r²SCAN is typically 0 to 15% below the measured edge of absorption, by our tests."], "structure": {"cell": {"a": 14.952, "b": 10.811, "c": 5.231, "beta": 93.72}, "sites": [["Ca", "4e", 0, 0.106, 0.25], ["Nb", "8f", 0.1246, 0.3804, 0.2377], ["P", "8f", 0.1476, 0.1671, 0.7452], ["O", "4e", 0, 0.3327, 0.25], ["O", "8f", 0.0842, 0.0689, 0.6342], ["O", "8f", 0.1117, 0.4751, 0.9267], ["O", "8f", 0.1191, 0.2141, 0.006], ["O", "8f", 0.1495, 0.2752, 0.5526], ["O", "8f", 0.2439, 0.1155, 0.7862]], "relaxed_in": "r²SCAN", "starting_structure": "a calculated one from the Materials Project"}, "values": {"filled_shells": {"Nb 4d": {"electrons_per_atom": 2.5, "centre_eV": -3.94, "lower_mark_eV": -6.7, "upper_mark_eV": -1.8}, "P 3p": {"electrons_per_atom": 1.0, "centre_eV": -4.96, "lower_mark_eV": -6.2, "upper_mark_eV": -2.2}, "O 2p": {"electrons_per_atom": 5.0, "centre_eV": -2.58, "lower_mark_eV": -6.0, "upper_mark_eV": -0.4}}, "shares_within_0.3_eV_of_the_valence_band_top_percent": {"O 2p": 97, "Nb 4d": 1, "Ca 3d": 1, "the rest": 1}, "shares_within_0.3_eV_of_the_conduction_band_bottom_percent": {"Nb 4d": 83, "O 2p": 13, "P 3p": 2, "the rest": 3}, "shares_of_the_highest_filled_state_percent": {"O 2p": 99, "the rest": 1}, "shares_of_the_lowest_empty_state_percent": {"Nb 4d": 86, "O 2p": 10, "P 3p": 2, "the rest": 3}}, "ground_state": {"method": "r²SCAN", "program": "our DFT code", "energy_above_hull_meV_per_atom": 0, "magnetic_order": "none"}, "run_times": {"this_property": ["Our DFT code, r²SCAN single point with density of states, 2 runs (32 atoms, 45 k-points, 539-point k-mesh for the density of states): 47 to 68 s each on 16 vCPUs (AMD EPYC).", "Of these, the runs added for the analysis of the shells (methods run: r²SCAN) used 13 vCPU-minutes.", "Of these, the runs added for the analysis of the band edges (methods run: r²SCAN) used 18 vCPU-minutes.", "A calculation may also rest on runs that weren't added for it."]}}